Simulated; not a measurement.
{"formula": "PbNiOsO6", "space_group": "P312", "property": "magnetocrystalline anisotropy and orbital moments", "method": {"name": "r²SCAN with spin–orbit coupling, by second variation with a local stand-in for r²SCAN's exchange–correlation kernel in the spins' response", "program": "dft", "known_error": "On 20 ferromagnetic metals in our tests, given their measured structures and orders, it had the measured easy direction for 15 and the anisotropy constant within a factor of two for 10, but another order can reverse its sign."}, "notes": ["These values belong to the calculated collinear order, which may well not be the real one, and another order would have others.", "The finest k-mesh has 3,136 points, with 75 empty bands and a smearing of 0.1 eV.", "The remaining notes are on the crystal's structure and ground state.", "r²SCAN+U can choose the wrong magnetic order, or give one to a crystal that really has none."], "caution": "The crystal's structure or ground state is in some doubt; see the notes after the results.", "values": {"anisotropy_constant_MJ_per_m3": null}, "structure": {"cell": {"a": 5.206, "c": 5.011}, "sites": [["Pb", "1a", 0, 0, 0], ["Ni", "1d", "1/3", "2/3", 0.5], ["Os", "1f", "2/3", "1/3", 0.5], ["O", "6l", 0.3931, 0.0222, 0.7109]], "relaxed_in": "r²SCAN+U (U = 2.4 eV on Ni)", "starting_structure": "a calculated one from the Alexandria database"}, "ground_state": {"method": "r²SCAN+U", "program": "dft", "energy_above_hull_meV_per_atom": 34, "magnetic_order": "ferromagnetic", "kind_of_order_is_decided_in_this_method": false}, "notes_on_the_results": {"notes": ["None of the figures below is given as a value, since it is an oxide or a halide that comes out as a metal, which is often false and then spoils the anisotropy.", "Spin–orbit coupling is added to the collinear state by second variation. In r²SCAN the spin moments within atomic spheres are Ni 1.52, Os 0.04, O 0.06 μB. This calculation leaves out the U, so its moments and gap differ from the ground state's. The net spin moment gives μ₀M = 0.20 T.", "The easy axis comes out as c. Spins at right angles to it, along [1 −1 0], cost 0.66 meV per magnetic atom more, so K = 0.90 MJ/m³, to within about 0.19 from the k-points and their smearing.", "Orbital moments within atomic spheres, in second variation, with the spins along c and then along [1 −1 0], and positive where parallel to the atom's spin: Ni 0.067 and 0.062; Os −0.010 and −0.019 μB.", "The remaining notes are on the crystal's structure and ground state.", "The magnetic order is undecided, since the lowest states are too close to rank with confidence.", "The crystal comes out as a metal with its U, which suits insulators: a U favours moments, and an order of charges or orbitals that would open a gap can be missed.", "Spin–orbit coupling takes the ground state's density of states at the Fermi level from 0.08 to 0.11 per eV per atom."]}, "run_times": {"this_property": ["r²SCAN single point with force-theorem magnetic anisotropy (9 atoms, 392 k-points, spin-polarised): 2.3 min on 4 vCPUs (Intel Xeon).", "r²SCAN single point with force-theorem magnetic anisotropy (9 atoms, 392 k-points, 3,136-point k-mesh for the non-self-consistent bands, spin-polarised): 2.2 min on 16 vCPUs (Intel Xeon).", "pymatgen, Ewald sums of magnetic dipoles: 1 s on 4 vCPUs (AMD EPYC).", "Together these used 45 vCPU-minutes."]}}